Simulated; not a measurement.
{"formula": "Rb4SrCd3F12", "space_group": "Im-3m", "property": "electric field gradients and quadrupole couplings", "method": {"name": "r²SCAN", "program": "dft", "known_error": "In our tests on 74 crystals, 83 quadrupole couplings of various elements lay typically 10% from the measured ones, and within 25% four times in five, though small ones can be far off."}, "notes": ["The gradients are for atoms at rest. Vzz is the tensor's principal value of largest size. A coupling is the size of eQVzz/h, for the isotope's tabulated quadrupole moment Q (Stone, IAEA, INDC(NDS)-0833, 2021). A site's number counts its element's sites in the structure's order.", "The remaining notes are on the crystal's structure and ground state.", "The gap of a halide in r²SCAN is typically 25 to 35% too narrow, by our tests."], "values": {"sites": {"Rb": {"Vzz_1e21_V_per_m2": 1.8, "asymmetry": 0.0, "Vzz_axis": "along ⟨111⟩", "isotope": "87Rb", "quadrupole_coupling_size_MHz": 5.81, "highest_NQR_line_MHz": 2.91}, "Sr": {"Vzz_1e21_V_per_m2": 0.0}, "Cd": {"Vzz_1e21_V_per_m2": -4.5, "asymmetry": 0.0}, "F1": {"Vzz_1e21_V_per_m2": 7.42, "asymmetry": 0.0}, "F2": {"Vzz_1e21_V_per_m2": 3.7, "asymmetry": 0.0}}}, "structure": {"cell": {"a": 8.983}, "sites": [["Rb", "8c", 0.25, 0.25, 0.25], ["Sr", "2a", 0, 0, 0], ["Cd", "6b", 0, 0.5, 0.5], ["F", "12d", 0.25, 0, 0.5], ["F", "12e", 0.259, 0, 0]], "relaxed_in": "r²SCAN", "starting_structure": "a calculated one from the Alexandria database"}, "ground_state": {"method": "r²SCAN", "program": "dft", "energy_above_hull_meV_per_atom": 27, "magnetic_order": "none"}, "notes_on_the_results": {"notes": ["Among the atoms of Rb, Vzz lies along 4 different directions."]}, "run_times": {"this_property": ["r²SCAN single point with electric field gradients (20 atoms, 5×5×5 k-mesh): 16 s on 4 vCPUs (Intel Xeon)."]}}